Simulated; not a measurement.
{"formula": "BaEr2CuO5", "space_group": "Pnma", "property": "relaxed structure and ground state", "method": {"name": "r²SCAN+D4", "program": "our DFT code", "in_general": "The crystal is relaxed with density functional theory in our DFT code, a plane-wave PAW code, using r²SCAN+D4, with spin. That is r²SCAN, a meta-GGA functional, with the D4 correction for dispersion forces. DFT starts from a learned potential's guess (PET-MAD or PET-OMat) where that lies near the starting structure, and from the starting structure too where the guess goes far. A few collinear magnetic orders are tried wherever a moment survives, and the relaxation keeps the starting symmetry unless such an order lowers it. All this is at 0 K, for perfectly ordered crystals, without zero-point energy, spin–orbit coupling or a Hubbard U. D4 adds an attraction between pairs of atoms, whose strength goes by their elements, their numbers of neighbours and their estimated charges, and a term for triples. For many elements the pairs' strength can change abruptly with the number of neighbours, which put steps of up to 40 meV per atom in the energies of their measured crystals as we scaled the cells. Such steps turned up with Be, Na, Mg, K, Ca, Cr, Mn, Fe, Co, Ni, Rb, Sr, Tc, Ru, Pd, In, Sn, Cs, Ba, Eu, Re, Os, Tl and Pb, though seldom with some of them. Smaller ones, of up to about 7 meV per atom, also turned up with some of the other elements, most often Mo and W.", "caveats": ["Holding 4f in the core leaves false steps in formation energy. Beyond La's own error against measurement, our sesquioxides in plain r²SCAN are bound too weakly by 0.4 eV for each Pr, 0.25 for Nd and 0.1 for Sm, and too strongly by up to 0.1 for Tb to Er and 0.2 for Tm.", "The steps are smaller in alloys. The energy above competing phases mostly cancels these steps. A frozen 4f shell overstates the lanthanides' contraction. In our r²SCAN tests against measured cells, insulators' volumes were typically 2% too large with Pr or Nd and 1 to 2% too small with Dy to Tm, against 0.5% too large with Y, La or Lu.", "Our PAW files hold the 4f electrons of Er in the core, as those of a trivalent ion, so its 4f moments and levels are left out unless a method treats that shell by name."]}, "notes": ["Er is calculated as trivalent, with its 4f electrons held in the core, so their moment and levels are left out. Its PAW file is pslibrary's, regenerated by Quantum ESPRESSO 7.5's atomic code with an added f projector that was set by agreement with VASP.", "Holding 4f in the core leaves false steps in formation energy. Beyond La's own error against measurement, our sesquioxides in plain r²SCAN are bound too weakly by 0.4 eV for each Pr, 0.25 for Nd and 0.1 for Sm, and too strongly by up to 0.1 for Tb to Er and 0.2 for Tm. Gd's and Lu's, with 4f in the valence, are 0.15 and 0.2 too weak on that scale. The steps are smaller in alloys. The energy above competing phases mostly cancels these steps. A frozen 4f shell overstates the lanthanides' contraction. In our r²SCAN tests against measured cells, insulators' volumes were typically 2% too large with Pr or Nd and 1 to 2% too small with Dy to Tm, against 0.5% too large with Y, La or Lu.", "The dispersion term of r²SCAN+D4 can change abruptly with an atom's number of neighbours. As we scaled measured crystals' cells, this put steps of up to 10 meV per atom in the energies of some with Ba. We didn't check this crystal or its elements' references for such a step. One could make its cell and energy wrong."], "structure": {"cell": {"a": 12.032, "b": 5.604, "c": 7.055}, "sites": [["Ba", "4c", 0.0953, 0.25, 0.0702], ["Er", "4c", 0.212, 0.25, 0.6161], ["Er", "4c", 0.4258, 0.25, 0.8979], ["Cu", "4c", 0.3393, 0.25, 0.2846], ["O", "4c", 0.3989, 0.25, 0.5838], ["O", "8d", 0.0674, -0.0055, 0.6637], ["O", "8d", 0.2275, 0.0035, 0.3575]], "relaxed_in": "r²SCAN+D4", "starting_structure": "a measured one from the Crystallography Open Database", "before_relaxation": {"space_group": "Pnma", "cell": {"a": 12.12, "b": 5.613, "c": 7.093}, "sites": [["Ba", "4c", 0.096, 0.25, 0.0719], ["Er", "4c", 0.2113, 0.25, 0.6164], ["Er", "4c", 0.427, 0.25, 0.8973], ["Cu", "4c", 0.3408, 0.25, 0.284], ["O", "4c", 0.4084, 0.25, 0.5609], ["O", "8d", 0.0834, 0.0063, 0.6685], ["O", "8d", 0.2197, 0.0004, 0.3371]]}}, "values": {"volume_Å3_per_atom": 13.21, "density_g_per_cm3": 8.59, "band_gap_eV": 1.59, "least_direct_gap_eV": 1.59, "magnetic_order_without_4f_moments": "antiferromagnetic", "net_spin_moment_without_4f_moments_μB_per_formula_unit": 0.0, "largest_atomic_spin_moment_without_4f_moments_μB": 0.63}, "measured": ["Measured at an unlisted temperature: a = 12.120 Å, b = 5.613 Å and c = 7.093 Å (Kan et al., Journal of the European Ceramic Society 21, 2593, 2001; COD 1526526). The relaxed volume is 1.4% smaller. In the measured cell, the relaxed fractional coordinates put every atom within 0.21 Å of its measured place. One Ba atom's 5 nearest O in the measured crystal lie at a mean of 2.73 Å, and in the relaxed one the same atoms lie at a mean of 2.81 Å. Either the calculation or the measurement may be at fault, since published coordinates are often much less sure than the cell."], "notes_on_the_results": {"notes": ["Relaxed BaEr₂CuO₅: space group Pnma, 36 atoms in the primitive cell, 13.21 Å³ per atom, 8.59 g/cm³", "Neighbours: Ba has 11 O at 2.60 to 3.22 Å. Er1 has 7 O at 2.26 to 2.33 Å. Er2 has 7 O at 2.24 to 2.35 Å and 1 Cu at 2.92 Å. Cu has 5 O (2 at 1.97, 2 at 2.00 and 1 at 2.23 Å) and 2 Er at 2.80 and 2.92 Å [CuO₅ square pyramid]. O1 has 1 Cu at 2.23 Å, 2 Er at 2.24 and 2.26 Å and 3 Ba (1 at 2.60 and 2 at 2.80 Å). O2 and O3 have 1 Cu at 1.97 to 2.00 Å, 3 Er at 2.27 to 2.35 Å and 2 Ba at 2.92 to 3.22 Å. The shortest Ba–Cu distance is 3.25 Å, Er–Er 3.25 Å, Ba–Er 3.50 Å and Ba–Ba 3.75 Å.", "DFT ends in this structure both from the starting structure and from a learned potential's guess.", "Formation energy: −3.095 eV per atom, from bcc Ba (space group Im-3m), hcp Er (space group P6_3/mmc; taken without spin, though weak 5d moments would lower it by about 20 meV per atom), fcc Cu (space group Fm-3m) and O₂ molecules.", "Magnetism: antiferromagnetic, with no net moment. Spins are opposed in half of the Cu–Cu pairs at 4.99 Å and in all at 5.60 Å. The spins form alternating (011) layers, 4.4 Å apart. The moments within atomic spheres, whose radii are about 0.4 of each atom's shortest bond and so grow with it, are Cu ±0.63, O2 ±0.08, O3 ±0.09 μB. Er's 4f moment is left out, since its 4f electrons are held in the core.", "This is the lowest state found from 14 collinear starts. On the structure relaxed from parallel spins, rougher runs with fewer k-points give the states these energies in meV per Cu, by the share of Cu–Cu pairs that are opposed: this order (half at 4.99 Å, half at 5.66 Å, none at 6.04 Å and all at 7.05 Å), −10.7; half at 4.99 Å, half at 5.66 Å, none at 6.04 Å and none at 7.05 Å, −10.7; none at 4.99 Å, all at 5.66 Å, all at 6.04 Å and none at 7.05 Å, −8.5; half at 4.99 Å, half at 5.66 Å, half at 6.04 Å and all at 7.05 Å, −7.3; all at 4.99 Å, none at 5.66 Å, all at 6.04 Å and none at 7.05 Å, −6.7; parallel, 0. With the full k-points, and relaxed only where that promised a gain, this state lies 10.9 meV per Cu below parallel spins. Relaxing this order promised next to no gain, so its structure is the one to which the parallel start relaxed. The list leaves out further states, from −7.3 up.", "Band gap (r²SCAN+D4): 1.59 eV, direct. That is in the zone of the magnetic cell, which is twice as large as the crystal's primitive cell and folds its bands."]}, "run_times": {"this_calculation": ["The learned potential PET-OMat, first guess at the structure, which DFT may not use (36 atoms): 9 s on 4 vCPUs (Intel Xeon).", "Our DFT code, r²SCAN+D4 single point, 24 runs (spin-polarised): from 8 s (36 atoms, 24 k-points, light settings) to 1.9 min (72 atoms, 15 k-points, light settings) on 16 vCPUs, summing to 14 min.", "Our DFT code, r²SCAN+D4 single point (36 atoms, 24 k-points, light settings): 31 s on 4 vCPUs (Intel Xeon).", "Our DFT code, r²SCAN+D4 relaxation, 2 runs (36 atoms, spin-polarised): 43 s (24 k-points, 6 steps) and 49 s (48 k-points, 5 steps) on 16 vCPUs (Intel Xeon).", "Our DFT code, r²SCAN+D4 single point with band energies, 3 runs (72 atoms, 48 k-points, spin-polarised): from 81 s (bands at 23 k-points) to 3.1 min (bands at 40 k-points) on 16 vCPUs (AMD EPYC), summing to 7.4 min.", "Together these used 6.1 vCPU-hours."]}}